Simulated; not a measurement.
{"property": "the formation energy of a kink in a step, from a kinked vicinal face", "crystal": "hcp Ti", "terrace": "(0001)", "step": "the close-packed steps (A and B in turn)", "kinked_faces": "(-1 4 -3 25)", "series": ["Kinks in the close-packed steps (A and B in turn) on Ti(0001), by the kinks' spacing", "Kinks every 3.5 periods in the close-packed steps (A and B in turn) between the (0001) terraces of hcp crystals, by the crystal"], "method": "Plane-wave PAW DFT in VASP 6.6.1, in r²SCAN+rVV10, PBEsol, RPBE and LDA, with the dataset Ti_pv (made for PBE), a cutoff of 400 eV and 0.3 eV of first-order Methfessel–Paxton smearing, from which the energies are extrapolated to none. In rVV10, b is 11.95. PBEsol relaxed the atoms, keeping their symmetry, until no force passed 0.008 eV/Å, with rough real-space projectors and at least 5 k-points in the whole zone. Each method's energy is a single point on that structure, stretched to the method's own bulk lattice, on at least 22 k-points in PBEsol and as dense a mesh in the others. Each slab's energy includes a small correction for the truncation of its Ewald sum. The runs have no spin. There is no spin–orbit, zero-point or thermal term. No reconstruction was tried, though some real faces and edges have one.", "definitions": "At a kink a step moves sideways by one row of atoms. Its energy is that of a vicinal face with regularly kinked steps, less that of its terraces, from flat slabs, and less that of the same length of straight step, from a vicinal face with nearly the same terraces' width and thickness. It includes the kinks' interaction at this spacing. It is the mean for a kink in an A step and one in a B step, which a vicinal face of this crystal can't part. The distance between thermal kinks is an estimate for independent single kinks with no vibrational entropy: a × (1 + exp(ε/kT)/2), where a is the spacing of the edge's atoms and ε is the kink's energy. As it comes from the A and B steps' mean energy, kinks would lie closer than that on the step where they're cheaper, and further apart on the other. Each slab was cut from the bulk crystal with a centre of inversion, so that its two faces are alike, and no atom is held. Lengths are in Å, and atoms are listed from the outermost in. Neighbours are those within 3.41 Å as cut. An atom's move and the mean change in its distances to them are from the slab as cut. Its d centre is the mean energy of its filled d states, relative to the Fermi level.", "changes_in_PBEsol's_kink_energy_in_numerical_checks": {"slabs about 9.5 Å thick in place of 12.5": "+101 meV (94%)", "a k-mesh about 1.25 times as coarse each way": "+0 meV (0%)"}, "straight_step's_energy_at_this_thickness_meV_per_period": {"r²SCAN+rVV10": 229, "PBEsol": 239, "RPBE": 202, "LDA": 252}, "in_PBEsol": {"kinked_slabs": [{"kinks'_spacing_ang": 10.1, "terraces'_mean_width_ang": 9.0, "missing_neighbours_per_kink_beyond_the_straight_step's": 1.0, "fall_in_the_kink's_energy_by_relaxation_meV": 50, "face": "(-1 4 -3 25)", "atoms": {"Ti": 136}, "thickness_in_the_terrace's_layers": 5.4, "cell_ang": [[10.455, 0.0, 0.0], [2.815, 18.007, 0.0], [0.0, 0.0, 23.9]], "upper_face's_atoms_that_lack_neighbours": ["Ti at 0.38 0.23 17.68; 6 neighbours; moved by -0.02 +0.12 -0.23; bonds -3.6%; d centre -0.92 eV", "Ti at 4.05 9.17 17.65; 6 neighbours; moved by +0.03 +0.17 -0.23; bonds -3.8%; d centre -0.92 eV", "Ti at 5.96 17.46 17.53; 7 neighbours; moved by -0.07 +0.02 -0.20; bonds -3.2%; d centre -1.02 eV", "Ti at 6.77 8.56 17.46; 7 neighbours; moved by -0.06 +0.23 -0.24; bonds -2.7%; d centre -1.00 eV", "Ti at 8.80 16.75 17.40; 7 neighbours; moved by -0.05 -0.01 -0.16; bonds -2.9%; d centre -1.00 eV", "Ti at 9.60 7.81 17.33; 7 neighbours; moved by -0.05 +0.16 -0.20; bonds -2.0%; d centre -0.97 eV", "Ti at 11.66 16.22 17.20; 8 neighbours; moved by +0.00 +0.13 -0.18; bonds -2.0%; d centre -1.05 eV", "Ti at 3.96 15.60 17.17; 9 neighbours; moved by -0.06 +0.18 -0.04; bonds -0.9%; d centre -1.12 eV", "Ti at 2.07 7.09 17.14; 8 neighbours; moved by +0.06 +0.11 -0.21; bonds -1.7%; d centre -1.05 eV", "Ti at 4.84 6.53 17.12; 9 neighbours; moved by +0.02 +0.22 -0.06; bonds -0.6%; d centre -1.13 eV", "Ti at 6.85 14.88 16.97; 9 neighbours; moved by +0.01 +0.13 -0.06; bonds -0.7%; d centre -1.10 eV", "Ti at 7.68 5.79 16.89; 9 neighbours; moved by +0.04 +0.16 -0.10; bonds -0.6%; d centre -1.12 eV", "Ti at 9.68 14.16 16.83; 9 neighbours; moved by +0.03 +0.08 -0.02; bonds -0.5%; d centre -1.09 eV", "Ti at 10.48 5.11 16.74; 9 neighbours; moved by +0.03 +0.16 -0.08; bonds -0.5%; d centre -1.11 eV", "Ti at 12.50 13.42 16.63; 9 neighbours; moved by +0.04 +0.02 -0.04; bonds -0.2%; d centre -1.08 eV", "Ti at 2.82 4.33 16.61; 9 neighbours; moved by +0.01 +0.05 -0.04; bonds +0.0%; d centre -1.07 eV", "Ti at 4.79 12.64 16.51; 9 neighbours; moved by -0.03 -0.08 +0.01; bonds +0.3%; d centre -1.07 eV", "Ti at 5.65 3.61 16.40; 9 neighbours; moved by +0.02 +0.00 -0.07; bonds +0.2%; d centre -1.04 eV", "Ti at 7.61 11.98 16.35; 9 neighbours; moved by -0.03 -0.08 +0.04; bonds +0.1%; d centre -1.06 eV", "Ti at 8.48 2.95 16.33; 9 neighbours; moved by +0.04 +0.01 +0.04; bonds +0.2%; d centre -1.05 eV", "Ti at 10.41 11.30 16.20; 9 neighbours; moved by -0.05 -0.08 +0.06; bonds +0.3%; d centre -1.06 eV", "Ti at 0.82 2.25 15.94; 10 neighbours; moved by +0.02 -0.01 -0.17; bonds -1.4%; d centre -1.15 eV", "Ti at 3.63 1.59 15.87; 10 neighbours; moved by +0.01 -0.01 -0.06; bonds -1.1%; d centre -1.14 eV", "Ti at 2.81 10.66 15.83; 10 neighbours; moved by +0.00 -0.04 -0.13; bonds -1.8%; d centre -1.16 eV", "Ti at 6.45 0.90 15.70; 10 neighbours; moved by +0.02 -0.02 -0.05; bonds -0.9%; d centre -1.13 eV", "Ti at 5.57 10.07 15.66; 11 neighbours; moved by -0.05 +0.04 -0.12; bonds -2.0%; d centre -1.27 eV", "Ti at 9.29 0.31 15.55; 11 neighbours; moved by +0.04 +0.07 -0.03; bonds -1.3%; d centre -1.24 eV", "Ti at 8.44 9.38 15.51; 11 neighbours; moved by -0.01 +0.02 -0.09; bonds -1.7%; d centre -1.25 eV", "Ti at 11.21 8.64 15.41; 11 neighbours; moved by -0.05 -0.04 -0.02; bonds -1.1%; d centre -1.22 eV"]}], "straight_slab": {"terraces'_width_ang": 8.8, "face": "(01-17)", "atoms": {"Ti": 38}, "thickness_in_the_terrace's_layers": 5.4, "cell_ang": [[2.9, 0.0, 0.0], [1.45, 18.168, 0.0], [0.0, 0.0, 23.5]], "upper_face's_atoms_that_lack_neighbours": ["Ti at 2.17 8.65 17.29; 7 neighbours; moved by +0.00 +0.21 -0.22; bonds -2.6%; d centre -1.00 eV", "Ti at 2.17 17.09 17.22; 7 neighbours; moved by +0.00 -0.04 -0.19; bonds -3.2%; d centre -1.03 eV", "Ti at 0.72 6.25 16.79; 9 neighbours; moved by +0.00 +0.23 -0.09; bonds -0.5%; d centre -1.13 eV", "Ti at 3.62 14.79 16.75; 9 neighbours; moved by +0.00 +0.09 -0.02; bonds -0.9%; d centre -1.12 eV", "Ti at 2.17 3.59 16.20; 9 neighbours; moved by +0.00 +0.01 -0.05; bonds +0.4%; d centre -1.05 eV", "Ti at 2.17 12.14 16.15; 9 neighbours; moved by +0.00 -0.12 +0.01; bonds +0.3%; d centre -1.06 eV", "Ti at 0.72 1.14 15.54; 10 neighbours; moved by +0.00 -0.01 -0.07; bonds -1.0%; d centre -1.15 eV", "Ti at 3.62 9.81 15.39; 11 neighbours; moved by +0.00 -0.02 -0.11; bonds -2.0%; d centre -1.25 eV"]}}, "bulk_lattices_ang": {"r²SCAN+rVV10": {"a": 2.929, "c": 4.629}, "PBEsol": {"a": 2.9, "c": 4.59}, "RPBE": {"a": 2.965, "c": 4.694}, "LDA": {"a": 2.864, "c": 4.539}}, "failures": ["There is no result for the trial with spin. Its self-consistent calculation in r²SCAN+rVV10 didn't converge."], "run_times": ["r²SCAN+rVV10 fit of a bulk lattice, in VASP (2 atoms): 1,013 s on 16 vCPUs (AMD EPYC).", "PBEsol fit of a bulk lattice, in VASP (2 atoms): 333 s on 16 vCPUs (AMD EPYC).", "RPBE fit of a bulk lattice, in VASP (2 atoms): 161 s on 16 vCPUs (AMD EPYC).", "LDA fit of a bulk lattice, in VASP (2 atoms): 251 s on 16 vCPUs (AMD EPYC).", "PBEsol relaxation of a slab, in VASP, 3 runs (38 to 136 atoms): 880 to 4,270 s each on 32 vCPUs (AMD EPYC).", "r²SCAN+rVV10 single point of a slab, in VASP, 2 runs (38 to 136 atoms): 3,259 to 34,124 s each on 32 vCPUs (AMD EPYC, Intel Xeon).", "PBEsol relaxation of a slab, in VASP, 10 runs (3 to 28 atoms): 34 to 1,631 s each on 16 vCPUs (AMD EPYC, Intel Xeon).", "r²SCAN+rVV10 single point of a slab, in VASP, 9 runs (3 to 11 atoms): 139 to 1,280 s each on 16 vCPUs (AMD EPYC, Intel Xeon).", "PBEsol relaxation of a slab, in VASP, which ended unfinished, 3 runs (104 to 136 atoms): 7,233 to 7,402 s each on 32 vCPUs (AMD EPYC).", "PBEsol single point of a slab, in VASP, 5 runs (38 to 136 atoms): 1,096 to 32,791 s each on 32 vCPUs (AMD EPYC, Intel Xeon).", "PBEsol single point of a slab, in VASP, 10 runs (3 to 28 atoms): 32 to 1,321 s each on 16 vCPUs (AMD EPYC).", "RPBE single point of a slab, in VASP, 2 runs (38 to 136 atoms): 1,060 to 20,621 s each on 32 vCPUs (AMD EPYC).", "RPBE single point of a slab, in VASP, 9 runs (3 to 11 atoms): 46 to 344 s each on 16 vCPUs (AMD EPYC, Intel Xeon).", "LDA single point of a slab, in VASP, 2 runs (38 to 136 atoms): 1,106 to 23,023 s each on 32 vCPUs (AMD EPYC).", "LDA single point of a slab, in VASP, 9 runs (3 to 11 atoms): 37 to 457 s each on 16 vCPUs (AMD EPYC).", "single point of a slab in VASP, with no result: 70,999 s on 32 vCPUs (AMD EPYC)."]}